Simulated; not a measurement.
{"formula": "ZnAl5", "space_group": "P4/mmm", "property": "Bader charges", "method": {"name": "r²SCAN, with Bader's analysis of the density", "program": "our DFT code", "known_error": "In our tests on over 100 crystals, our DFT code's and VASP's mean charges of an element differed by 0.01 e in the median, and by about 0.3 e at most, in perchlorates, where our DFT code's match a calculation with all the electrons."}, "notes": ["Sites are numbered by element in the order of the structure's list, and are given only where an element's atoms differ by 0.05 e or more.", "A Bader charge is not an oxidation state: in a salt it's usually smaller, and in an alloy it also counts how the atoms share the space.", "Our own script averages the atoms' charges, and gives any maximum of the density on a bond between two like atoms of a non-metal or metalloid to those atoms.", "Electrons between the atoms, as in an electride, count as an atom's unless the density has a maximum there."], "values": {"mean_charges_e": {"Zn": -0.52, "Al": 0.1}, "charges_of_unlike_sites_e": {"Al1": -0.02, "Al2": 0.03, "Al3": 0.24}, "mean_basin_volumes_Å3": {"Zn": 16.9, "Al": 15.5}}, "structure": {"cell": {"a": 2.813, "c": 11.905}, "sites": [["Zn", "1a", 0, 0, 0], ["Al", "1d", 0.5, 0.5, 0.5], ["Al", "2g", 0, 0, 0.3317], ["Al", "2h", 0.5, 0.5, 0.1622]], "relaxed_in": "r²SCAN", "starting_structure": "a calculated one from the Alexandria database"}, "ground_state": {"method": "r²SCAN", "program": "our DFT code", "energy_above_hull_meV_per_atom": 14, "magnetic_order": "none"}, "run_times": {"this_property": ["Our DFT code, r²SCAN single point with Bader charges (6 atoms, 864 k-points): 8 s on 4 vCPUs (AMD EPYC)."]}}